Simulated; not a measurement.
{"series": "2 F, at the vacancy that N133 leaves in a stack of Si₃N₄ on the polar faces of Al₀.₂₅Ga₀.₇₅N, and in stacks of the same bonding, by the channel's share of Al", "what_changes": "the channel's share of Al", "about": "These values are gathered from the members' own records, and the series may have further members that aren't given here. A pair of members is compared in the methods that have both. The methods disagree on it if two put it in opposite orders, each by more than any stated margin, and it's otherwise too close to tell if one is within that margin. Signs are counted likewise. A percentage is null where the mean size is within the margin. Agreement between methods doesn't show that they're right.", "quantities": [{"quantity": "the binding energy against the free atoms or radicals, in eV, with the Fermi level at mid-gap in the material that each member names", "methods_and_checks": [{"for": ["0%: a vacancy of N, with GaN"], "about": "Plane-wave PAW DFT, with waves that fade out about a cutoff of 510 eV and end at 561, the one k-point (¼, ¼, ¼) and 0.01 eV of Gaussian smearing. The meta-GGA r²SCAN and the screened hybrid HSE06 each relaxed all the atoms, at a fixed lattice. The learned potential PET-MAD proposed the forms. Each defect is in its lowest held charge, and a group such as OH is whole unless a note says otherwise. A layer's band edges are calculated apart, in the same functional on a k-mesh, and lined up by the potential at its inner atoms. They are the bulk material's, and lack a thin layer's confinement, though a monolayer's are those of the lone sheet. A crystal's have r²SCAN's shift from spin–orbit coupling, which nothing else has, and a glass's lie in the tails of its bands. Against 10 measured activation energies of H₂'s reaction with dangling bonds and of the H's loss, with zero-point terms, HSE06 was 0.35 eV off on average (16% of their size). That missed our marks, but beat predicting no change between like cases. The others' mean misses were: HISS 0.36 eV (17%), r²SCAN 0.39 eV (18%). At the Si and Ge of a channel, its barriers counted from H₂ in the gas were on average 0.33 eV too low (21%), and its energies to free an H atom 0.48 eV too high (18%). Some of the measured barriers count from H₂ dissolved in the oxide, which could move that first error by 0.1 eV (6%) either way. Those are all in Si, SiGe, SiC or SiO₂, and no other material's, passivant's or step's energy was checked. r²SCAN's anharmonic X–H stretches were on average 2.6% from 12 measured ones, some of them on free surfaces. That failed our check, as it did no better between like cases than predicting no change. Against 10 measured levels of dangling bonds at Si and SiC under SiO₂, HSE06 was 0.58 eV off on average (28% of the gap). That failed our check, as it did no better between like cases than predicting no change. On Si its +1/0 levels were on average 0.31 eV too low (28%), and its 0/−1 levels 0.13 eV too high (12%). On SiC those of a C adatom over a second-layer C, which may not be the measured centre, were 2.01 eV too high (62%). On the hollow site, which was tried afterwards, its +1/0 level was 0.43 eV too low (13%), and its 0/−1 level 0.92 eV too high (28%). Against 46 measured levels of main-group defects in bulk crystals, placed in the middle of such stacks' channels, HSE06 gave a value for 43, and was 0.13 eV off on average (7% of the gap). That missed our marks, but beat predicting no change between like cases. Against 24 measured levels of transition metals placed likewise, HSE06 was 0.18 eV off on average (13% of the gap). That passed our check. Against 9 measured levels in insulators, which are less surely assigned, HSE06 gave a value for 7, and was 0.54 eV off on average (8% of the insulator's calculated gap), mostly too low. That missed our marks, but beat predicting no change between like cases. Against 36 measured valence offsets at insulators, HSE06 was 0.73 eV off on average (36% of their size), mostly too low. That missed our marks, but beat predicting no change between like cases. HSE06's isotropic hyperfine couplings were a median of 22% from 9 measured ones. That missed our marks, but beat predicting no change between like cases. For Si₃N₄ on the polar faces of GaN, the HSE06 barrier for holes from amorphous Si₃N₄ into GaN, at its (0001) face, is 0.10 eV (23%) over the median of 4 laboratories' measurements, which span 1.6 eV. For Si₃N₄ on the polar faces of GaN, the HSE06 barrier for holes from GaN into amorphous Si₃N₄, at its (000-1) face, is 0.51 eV (11% of the latter layer's calculated gap) under the median of 2 laboratories' measurements. At the nitride's K centre (a dangling bond on Si with three N behind it), HSE06 had the neutral's spin on that Si, as measured, at 6 of 6 sites, and the measured negative U at 2 of 6 sites (with no value at 1). The mean of its two levels was 1.22 eV too low (27% of the gap). This is no independent check. "}, {"for": ["25%: a vacancy of N, with Al₀.₂₅Ga₀.₇₅N"], "about": "Plane-wave PAW DFT, with waves that fade out about a cutoff of 510 eV and end at 561, the one k-point (¼, ¼, ¼) and 0.01 eV of Gaussian smearing. The meta-GGA r²SCAN and the screened hybrid HSE06 each relaxed all the atoms, at a fixed lattice. The learned potential PET-MAD proposed the forms. Each defect is in its lowest held charge, and a group such as OH is whole unless a note says otherwise. A layer's band edges are calculated apart, in the same functional on a k-mesh, and lined up by the potential at its inner atoms. They are the bulk material's, and lack a thin layer's confinement, though a monolayer's are those of the lone sheet. A crystal's have r²SCAN's shift from spin–orbit coupling, which nothing else has, and a glass's lie in the tails of its bands. Against 10 measured activation energies of H₂'s reaction with dangling bonds and of the H's loss, with zero-point terms, HSE06 was 0.35 eV off on average (16% of their size). That missed our marks, but beat predicting no change between like cases. The others' mean misses were: HISS 0.36 eV (17%), r²SCAN 0.39 eV (18%). At the Si and Ge of a channel, its barriers counted from H₂ in the gas were on average 0.33 eV too low (21%), and its energies to free an H atom 0.48 eV too high (18%). Some of the measured barriers count from H₂ dissolved in the oxide, which could move that first error by 0.1 eV (6%) either way. Those are all in Si, SiGe, SiC or SiO₂, and no other material's, passivant's or step's energy was checked. r²SCAN's anharmonic X–H stretches were on average 2.6% from 12 measured ones, some of them on free surfaces. That failed our check, as it did no better between like cases than predicting no change. Against 10 measured levels of dangling bonds at Si and SiC under SiO₂, HSE06 was 0.58 eV off on average (28% of the gap). That failed our check, as it did no better between like cases than predicting no change. On Si its +1/0 levels were on average 0.31 eV too low (28%), and its 0/−1 levels 0.13 eV too high (12%). On SiC those of a C adatom over a second-layer C, which may not be the measured centre, were 2.01 eV too high (62%). On the hollow site, which was tried afterwards, its +1/0 level was 0.43 eV too low (13%), and its 0/−1 level 0.92 eV too high (28%). Against 46 measured levels of main-group defects in bulk crystals, placed in the middle of such stacks' channels, HSE06 gave a value for 43, and was 0.13 eV off on average (7% of the gap). That missed our marks, but beat predicting no change between like cases. Against 24 measured levels of transition metals placed likewise, HSE06 was 0.18 eV off on average (13% of the gap). That passed our check. Against 9 measured levels in insulators, which are less surely assigned, HSE06 gave a value for 7, and was 0.54 eV off on average (8% of the insulator's calculated gap), mostly too low. That missed our marks, but beat predicting no change between like cases. Against 36 measured valence offsets at insulators, HSE06 was 0.73 eV off on average (36% of their size), mostly too low. That missed our marks, but beat predicting no change between like cases. HSE06's isotropic hyperfine couplings were a median of 22% from 9 measured ones. That missed our marks, but beat predicting no change between like cases. For Si₃N₄ on the polar faces of Al₀.₂₅Ga₀.₇₅N, the HSE06 barrier for holes from Al₀.₂₅Ga₀.₇₅N into amorphous Si₃N₄, at its (0001) face, is 0.83 eV (19% of the latter layer's calculated gap) under one laboratory's measurement. For Si₃N₄ on the polar faces of Al₀.₂₅Ga₀.₇₅N, the HSE06 barrier for electrons from Al₀.₂₅Ga₀.₇₅N into amorphous Si₃N₄, at its (0001) face, is 0.70 eV (94%) over one laboratory's measurement. At the nitride's K centre (a dangling bond on Si with three N behind it), HSE06 had the neutral's spin on that Si, as measured, at 6 of 6 sites, and the measured negative U at 2 of 6 sites (with no value at 1). The mean of its two levels was 1.22 eV too low (27% of the gap). This is no independent check. "}], "members": [{"member": "0%: a vacancy of N, with GaN", "note": "At mid-gap HSE06 has the charge +1 when bare, and +1 with the passivant. With the passivant: In charge +1 the atoms ended in different forms in HSE06 and r²SCAN, so part of their difference is one of structure. With the passivant: In HSE06's charge +1, 0 and −1 one of the stack's own H atoms has left its bond (N155–H156), which makes another defect. Its energy and levels include that reaction. ", "HSE06": 8.59, "HISS": 9.0, "r²SCAN": 9.25}, {"member": "25%: a vacancy of N, with Al₀.₂₅Ga₀.₇₅N", "note": "At mid-gap HSE06 has the charge +1 when bare, and +1 with the passivant.", "HSE06": 8.61, "HISS": 8.97, "r²SCAN": 9.26}], "agreement": {"margin": 0.05, "all methods": {"on_each_member's_sign": {"agree": 2, "disagree": 0}, "on_each_pair's_order": {"agree": 0, "disagree": 0, "too_close_to_tell": 1}}, "HISS against HSE06": {"on_each_member's_sign": {"agree": 2, "disagree": 0}, "on_each_pair's_order": {"agree": 0, "disagree": 0, "too_close_to_tell": 1}, "mean_difference": 0.385, "mean_absolute_difference_as_percent_of_the_mean_size": 4.5, "mean_absolute_difference_in_changes_between_members_as_percent_of_their_mean_size": null}, "r²SCAN against HSE06": {"on_each_member's_sign": {"agree": 2, "disagree": 0}, "on_each_pair's_order": {"agree": 0, "disagree": 0, "too_close_to_tell": 1}, "mean_difference": 0.655, "mean_absolute_difference_as_percent_of_the_mean_size": 7.6, "mean_absolute_difference_in_changes_between_members_as_percent_of_their_mean_size": null}}}, {"quantity": "the energy that passivation takes up, in eV, with atoms exchanged with their elements and the Fermi level at mid-gap in the material that each member names", "methods_and_checks": [{"for": ["0%: a vacancy of N, with GaN"], "about": "Plane-wave PAW DFT, with waves that fade out about a cutoff of 510 eV and end at 561, the one k-point (¼, ¼, ¼) and 0.01 eV of Gaussian smearing. The meta-GGA r²SCAN and the screened hybrid HSE06 each relaxed all the atoms, at a fixed lattice. The learned potential PET-MAD proposed the forms. Each defect is in its lowest held charge, and a group such as OH is whole unless a note says otherwise. A layer's band edges are calculated apart, in the same functional on a k-mesh, and lined up by the potential at its inner atoms. They are the bulk material's, and lack a thin layer's confinement, though a monolayer's are those of the lone sheet. A crystal's have r²SCAN's shift from spin–orbit coupling, which nothing else has, and a glass's lie in the tails of its bands. Against 10 measured activation energies of H₂'s reaction with dangling bonds and of the H's loss, with zero-point terms, HSE06 was 0.35 eV off on average (16% of their size). That missed our marks, but beat predicting no change between like cases. The others' mean misses were: HISS 0.36 eV (17%), r²SCAN 0.39 eV (18%). At the Si and Ge of a channel, its barriers counted from H₂ in the gas were on average 0.33 eV too low (21%), and its energies to free an H atom 0.48 eV too high (18%). Some of the measured barriers count from H₂ dissolved in the oxide, which could move that first error by 0.1 eV (6%) either way. Those are all in Si, SiGe, SiC or SiO₂, and no other material's, passivant's or step's energy was checked. r²SCAN's anharmonic X–H stretches were on average 2.6% from 12 measured ones, some of them on free surfaces. That failed our check, as it did no better between like cases than predicting no change. Against 10 measured levels of dangling bonds at Si and SiC under SiO₂, HSE06 was 0.58 eV off on average (28% of the gap). That failed our check, as it did no better between like cases than predicting no change. On Si its +1/0 levels were on average 0.31 eV too low (28%), and its 0/−1 levels 0.13 eV too high (12%). On SiC those of a C adatom over a second-layer C, which may not be the measured centre, were 2.01 eV too high (62%). On the hollow site, which was tried afterwards, its +1/0 level was 0.43 eV too low (13%), and its 0/−1 level 0.92 eV too high (28%). Against 46 measured levels of main-group defects in bulk crystals, placed in the middle of such stacks' channels, HSE06 gave a value for 43, and was 0.13 eV off on average (7% of the gap). That missed our marks, but beat predicting no change between like cases. Against 24 measured levels of transition metals placed likewise, HSE06 was 0.18 eV off on average (13% of the gap). That passed our check. Against 9 measured levels in insulators, which are less surely assigned, HSE06 gave a value for 7, and was 0.54 eV off on average (8% of the insulator's calculated gap), mostly too low. That missed our marks, but beat predicting no change between like cases. Against 36 measured valence offsets at insulators, HSE06 was 0.73 eV off on average (36% of their size), mostly too low. That missed our marks, but beat predicting no change between like cases. HSE06's isotropic hyperfine couplings were a median of 22% from 9 measured ones. That missed our marks, but beat predicting no change between like cases. For Si₃N₄ on the polar faces of GaN, the HSE06 barrier for holes from amorphous Si₃N₄ into GaN, at its (0001) face, is 0.10 eV (23%) over the median of 4 laboratories' measurements, which span 1.6 eV. For Si₃N₄ on the polar faces of GaN, the HSE06 barrier for holes from GaN into amorphous Si₃N₄, at its (000-1) face, is 0.51 eV (11% of the latter layer's calculated gap) under the median of 2 laboratories' measurements. At the nitride's K centre (a dangling bond on Si with three N behind it), HSE06 had the neutral's spin on that Si, as measured, at 6 of 6 sites, and the measured negative U at 2 of 6 sites (with no value at 1). The mean of its two levels was 1.22 eV too low (27% of the gap). This is no independent check. "}, {"for": ["25%: a vacancy of N, with Al₀.₂₅Ga₀.₇₅N"], "about": "Plane-wave PAW DFT, with waves that fade out about a cutoff of 510 eV and end at 561, the one k-point (¼, ¼, ¼) and 0.01 eV of Gaussian smearing. The meta-GGA r²SCAN and the screened hybrid HSE06 each relaxed all the atoms, at a fixed lattice. The learned potential PET-MAD proposed the forms. Each defect is in its lowest held charge, and a group such as OH is whole unless a note says otherwise. A layer's band edges are calculated apart, in the same functional on a k-mesh, and lined up by the potential at its inner atoms. They are the bulk material's, and lack a thin layer's confinement, though a monolayer's are those of the lone sheet. A crystal's have r²SCAN's shift from spin–orbit coupling, which nothing else has, and a glass's lie in the tails of its bands. Against 10 measured activation energies of H₂'s reaction with dangling bonds and of the H's loss, with zero-point terms, HSE06 was 0.35 eV off on average (16% of their size). That missed our marks, but beat predicting no change between like cases. The others' mean misses were: HISS 0.36 eV (17%), r²SCAN 0.39 eV (18%). At the Si and Ge of a channel, its barriers counted from H₂ in the gas were on average 0.33 eV too low (21%), and its energies to free an H atom 0.48 eV too high (18%). Some of the measured barriers count from H₂ dissolved in the oxide, which could move that first error by 0.1 eV (6%) either way. Those are all in Si, SiGe, SiC or SiO₂, and no other material's, passivant's or step's energy was checked. r²SCAN's anharmonic X–H stretches were on average 2.6% from 12 measured ones, some of them on free surfaces. That failed our check, as it did no better between like cases than predicting no change. Against 10 measured levels of dangling bonds at Si and SiC under SiO₂, HSE06 was 0.58 eV off on average (28% of the gap). That failed our check, as it did no better between like cases than predicting no change. On Si its +1/0 levels were on average 0.31 eV too low (28%), and its 0/−1 levels 0.13 eV too high (12%). On SiC those of a C adatom over a second-layer C, which may not be the measured centre, were 2.01 eV too high (62%). On the hollow site, which was tried afterwards, its +1/0 level was 0.43 eV too low (13%), and its 0/−1 level 0.92 eV too high (28%). Against 46 measured levels of main-group defects in bulk crystals, placed in the middle of such stacks' channels, HSE06 gave a value for 43, and was 0.13 eV off on average (7% of the gap). That missed our marks, but beat predicting no change between like cases. Against 24 measured levels of transition metals placed likewise, HSE06 was 0.18 eV off on average (13% of the gap). That passed our check. Against 9 measured levels in insulators, which are less surely assigned, HSE06 gave a value for 7, and was 0.54 eV off on average (8% of the insulator's calculated gap), mostly too low. That missed our marks, but beat predicting no change between like cases. Against 36 measured valence offsets at insulators, HSE06 was 0.73 eV off on average (36% of their size), mostly too low. That missed our marks, but beat predicting no change between like cases. HSE06's isotropic hyperfine couplings were a median of 22% from 9 measured ones. That missed our marks, but beat predicting no change between like cases. For Si₃N₄ on the polar faces of Al₀.₂₅Ga₀.₇₅N, the HSE06 barrier for holes from Al₀.₂₅Ga₀.₇₅N into amorphous Si₃N₄, at its (0001) face, is 0.83 eV (19% of the latter layer's calculated gap) under one laboratory's measurement. For Si₃N₄ on the polar faces of Al₀.₂₅Ga₀.₇₅N, the HSE06 barrier for electrons from Al₀.₂₅Ga₀.₇₅N into amorphous Si₃N₄, at its (0001) face, is 0.70 eV (94%) over one laboratory's measurement. At the nitride's K centre (a dangling bond on Si with three N behind it), HSE06 had the neutral's spin on that Si, as measured, at 6 of 6 sites, and the measured negative U at 2 of 6 sites (with no value at 1). The mean of its two levels was 1.22 eV too low (27% of the gap). This is no independent check. "}], "members": [{"member": "0%: a vacancy of N, with GaN", "note": "At mid-gap HSE06 has the charge +1 when bare, and +1 with the passivant. With the passivant: In charge +1 the atoms ended in different forms in HSE06 and r²SCAN, so part of their difference is one of structure. With the passivant: In HSE06's charge +1, 0 and −1 one of the stack's own H atoms has left its bond (N155–H156), which makes another defect. Its energy and levels include that reaction. ", "HSE06": -7.04, "HISS": -7.7, "r²SCAN": -7.53}, {"member": "25%: a vacancy of N, with Al₀.₂₅Ga₀.₇₅N", "note": "At mid-gap HSE06 has the charge +1 when bare, and +1 with the passivant.", "HSE06": -7.06, "HISS": -7.68, "r²SCAN": -7.55}], "agreement": {"margin": 0.05, "all methods": {"on_each_member's_sign": {"agree": 2, "disagree": 0}, "on_each_pair's_order": {"agree": 0, "disagree": 0, "too_close_to_tell": 1}}, "HISS against HSE06": {"on_each_member's_sign": {"agree": 2, "disagree": 0}, "on_each_pair's_order": {"agree": 0, "disagree": 0, "too_close_to_tell": 1}, "mean_difference": -0.64, "mean_absolute_difference_as_percent_of_the_mean_size": 9.1, "mean_absolute_difference_in_changes_between_members_as_percent_of_their_mean_size": null}, "r²SCAN against HSE06": {"on_each_member's_sign": {"agree": 2, "disagree": 0}, "on_each_pair's_order": {"agree": 0, "disagree": 0, "too_close_to_tell": 1}, "mean_difference": -0.49, "mean_absolute_difference_as_percent_of_the_mean_size": 7.0, "mean_absolute_difference_in_changes_between_members_as_percent_of_their_mean_size": null}}}, {"quantity": "the level +1/0 with the passivant, in eV over the valence edge of the material that each member names", "methods_and_checks": [{"for": ["0%: a vacancy of N, with GaN"], "about": "Plane-wave PAW DFT, with waves that fade out about a cutoff of 510 eV and end at 561, the one k-point (¼, ¼, ¼) and 0.01 eV of Gaussian smearing. The meta-GGA r²SCAN and the screened hybrid HSE06 each relaxed all the atoms, at a fixed lattice. The learned potential PET-MAD proposed the forms. Each defect is in its lowest held charge, and a group such as OH is whole unless a note says otherwise. A layer's band edges are calculated apart, in the same functional on a k-mesh, and lined up by the potential at its inner atoms. They are the bulk material's, and lack a thin layer's confinement, though a monolayer's are those of the lone sheet. A crystal's have r²SCAN's shift from spin–orbit coupling, which nothing else has, and a glass's lie in the tails of its bands. Against 10 measured activation energies of H₂'s reaction with dangling bonds and of the H's loss, with zero-point terms, HSE06 was 0.35 eV off on average (16% of their size). That missed our marks, but beat predicting no change between like cases. The others' mean misses were: HISS 0.36 eV (17%), r²SCAN 0.39 eV (18%). At the Si and Ge of a channel, its barriers counted from H₂ in the gas were on average 0.33 eV too low (21%), and its energies to free an H atom 0.48 eV too high (18%). Some of the measured barriers count from H₂ dissolved in the oxide, which could move that first error by 0.1 eV (6%) either way. Those are all in Si, SiGe, SiC or SiO₂, and no other material's, passivant's or step's energy was checked. r²SCAN's anharmonic X–H stretches were on average 2.6% from 12 measured ones, some of them on free surfaces. That failed our check, as it did no better between like cases than predicting no change. Against 10 measured levels of dangling bonds at Si and SiC under SiO₂, HSE06 was 0.58 eV off on average (28% of the gap). That failed our check, as it did no better between like cases than predicting no change. On Si its +1/0 levels were on average 0.31 eV too low (28%), and its 0/−1 levels 0.13 eV too high (12%). On SiC those of a C adatom over a second-layer C, which may not be the measured centre, were 2.01 eV too high (62%). On the hollow site, which was tried afterwards, its +1/0 level was 0.43 eV too low (13%), and its 0/−1 level 0.92 eV too high (28%). Against 46 measured levels of main-group defects in bulk crystals, placed in the middle of such stacks' channels, HSE06 gave a value for 43, and was 0.13 eV off on average (7% of the gap). That missed our marks, but beat predicting no change between like cases. Against 24 measured levels of transition metals placed likewise, HSE06 was 0.18 eV off on average (13% of the gap). That passed our check. Against 9 measured levels in insulators, which are less surely assigned, HSE06 gave a value for 7, and was 0.54 eV off on average (8% of the insulator's calculated gap), mostly too low. That missed our marks, but beat predicting no change between like cases. Against 36 measured valence offsets at insulators, HSE06 was 0.73 eV off on average (36% of their size), mostly too low. That missed our marks, but beat predicting no change between like cases. HSE06's isotropic hyperfine couplings were a median of 22% from 9 measured ones. That missed our marks, but beat predicting no change between like cases. For Si₃N₄ on the polar faces of GaN, the HSE06 barrier for holes from amorphous Si₃N₄ into GaN, at its (0001) face, is 0.10 eV (23%) over the median of 4 laboratories' measurements, which span 1.6 eV. For Si₃N₄ on the polar faces of GaN, the HSE06 barrier for holes from GaN into amorphous Si₃N₄, at its (000-1) face, is 0.51 eV (11% of the latter layer's calculated gap) under the median of 2 laboratories' measurements. At the nitride's K centre (a dangling bond on Si with three N behind it), HSE06 had the neutral's spin on that Si, as measured, at 6 of 6 sites, and the measured negative U at 2 of 6 sites (with no value at 1). The mean of its two levels was 1.22 eV too low (27% of the gap). This is no independent check. "}, {"for": ["25%: a vacancy of N, with Al₀.₂₅Ga₀.₇₅N"], "about": "Plane-wave PAW DFT, with waves that fade out about a cutoff of 510 eV and end at 561, the one k-point (¼, ¼, ¼) and 0.01 eV of Gaussian smearing. The meta-GGA r²SCAN and the screened hybrid HSE06 each relaxed all the atoms, at a fixed lattice. The learned potential PET-MAD proposed the forms. Each defect is in its lowest held charge, and a group such as OH is whole unless a note says otherwise. A layer's band edges are calculated apart, in the same functional on a k-mesh, and lined up by the potential at its inner atoms. They are the bulk material's, and lack a thin layer's confinement, though a monolayer's are those of the lone sheet. A crystal's have r²SCAN's shift from spin–orbit coupling, which nothing else has, and a glass's lie in the tails of its bands. Against 10 measured activation energies of H₂'s reaction with dangling bonds and of the H's loss, with zero-point terms, HSE06 was 0.35 eV off on average (16% of their size). That missed our marks, but beat predicting no change between like cases. The others' mean misses were: HISS 0.36 eV (17%), r²SCAN 0.39 eV (18%). At the Si and Ge of a channel, its barriers counted from H₂ in the gas were on average 0.33 eV too low (21%), and its energies to free an H atom 0.48 eV too high (18%). Some of the measured barriers count from H₂ dissolved in the oxide, which could move that first error by 0.1 eV (6%) either way. Those are all in Si, SiGe, SiC or SiO₂, and no other material's, passivant's or step's energy was checked. r²SCAN's anharmonic X–H stretches were on average 2.6% from 12 measured ones, some of them on free surfaces. That failed our check, as it did no better between like cases than predicting no change. Against 10 measured levels of dangling bonds at Si and SiC under SiO₂, HSE06 was 0.58 eV off on average (28% of the gap). That failed our check, as it did no better between like cases than predicting no change. On Si its +1/0 levels were on average 0.31 eV too low (28%), and its 0/−1 levels 0.13 eV too high (12%). On SiC those of a C adatom over a second-layer C, which may not be the measured centre, were 2.01 eV too high (62%). On the hollow site, which was tried afterwards, its +1/0 level was 0.43 eV too low (13%), and its 0/−1 level 0.92 eV too high (28%). Against 46 measured levels of main-group defects in bulk crystals, placed in the middle of such stacks' channels, HSE06 gave a value for 43, and was 0.13 eV off on average (7% of the gap). That missed our marks, but beat predicting no change between like cases. Against 24 measured levels of transition metals placed likewise, HSE06 was 0.18 eV off on average (13% of the gap). That passed our check. Against 9 measured levels in insulators, which are less surely assigned, HSE06 gave a value for 7, and was 0.54 eV off on average (8% of the insulator's calculated gap), mostly too low. That missed our marks, but beat predicting no change between like cases. Against 36 measured valence offsets at insulators, HSE06 was 0.73 eV off on average (36% of their size), mostly too low. That missed our marks, but beat predicting no change between like cases. HSE06's isotropic hyperfine couplings were a median of 22% from 9 measured ones. That missed our marks, but beat predicting no change between like cases. For Si₃N₄ on the polar faces of Al₀.₂₅Ga₀.₇₅N, the HSE06 barrier for holes from Al₀.₂₅Ga₀.₇₅N into amorphous Si₃N₄, at its (0001) face, is 0.83 eV (19% of the latter layer's calculated gap) under one laboratory's measurement. For Si₃N₄ on the polar faces of Al₀.₂₅Ga₀.₇₅N, the HSE06 barrier for electrons from Al₀.₂₅Ga₀.₇₅N into amorphous Si₃N₄, at its (0001) face, is 0.70 eV (94%) over one laboratory's measurement. At the nitride's K centre (a dangling bond on Si with three N behind it), HSE06 had the neutral's spin on that Si, as measured, at 6 of 6 sites, and the measured negative U at 2 of 6 sites (with no value at 1). The mean of its two levels was 1.22 eV too low (27% of the gap). This is no independent check. "}], "members": [{"member": "0%: a vacancy of N, with GaN", "note": "In HSE06 these two charges are never the lowest together. With the passivant: In charge +1 the atoms ended in different forms in HSE06 and r²SCAN, so part of their difference is one of structure. With the passivant: In HSE06's charge +1, 0 and −1 one of the stack's own H atoms has left its bond (N155–H156), which makes another defect. Its energy and levels include that reaction. ", "HSE06": 3.35, "HISS": 3.86, "TASK": 3.15}, {"member": "25%: a vacancy of N, with Al₀.₂₅Ga₀.₇₅N", "note": "In HSE06 these two charges are never the lowest together.", "HSE06": 3.54, "HISS": 4.07, "TASK": 3.34, "r²SCAN": 2.92}], "agreement": {"margin": 0.05, "HISS against HSE06": {"on_each_member's_sign": {"agree": 2, "disagree": 0}, "on_each_pair's_order": {"agree": 1, "disagree": 0}, "mean_difference": 0.52, "mean_absolute_difference_as_percent_of_the_mean_size": 15.1, "mean_absolute_difference_in_changes_between_members_as_percent_of_their_mean_size": 10.5}, "TASK against HSE06": {"on_each_member's_sign": {"agree": 2, "disagree": 0}, "on_each_pair's_order": {"agree": 1, "disagree": 0}, "mean_difference": -0.2, "mean_absolute_difference_as_percent_of_the_mean_size": 5.8, "mean_absolute_difference_in_changes_between_members_as_percent_of_their_mean_size": 0.0}}}, {"quantity": "the level +1/−1 with the passivant, in eV over the valence edge of the material that each member names", "methods_and_checks": [{"for": ["0%: a vacancy of N, with GaN"], "about": "Plane-wave PAW DFT, with waves that fade out about a cutoff of 510 eV and end at 561, the one k-point (¼, ¼, ¼) and 0.01 eV of Gaussian smearing. The meta-GGA r²SCAN and the screened hybrid HSE06 each relaxed all the atoms, at a fixed lattice. The learned potential PET-MAD proposed the forms. Each defect is in its lowest held charge, and a group such as OH is whole unless a note says otherwise. A layer's band edges are calculated apart, in the same functional on a k-mesh, and lined up by the potential at its inner atoms. They are the bulk material's, and lack a thin layer's confinement, though a monolayer's are those of the lone sheet. A crystal's have r²SCAN's shift from spin–orbit coupling, which nothing else has, and a glass's lie in the tails of its bands. Against 10 measured activation energies of H₂'s reaction with dangling bonds and of the H's loss, with zero-point terms, HSE06 was 0.35 eV off on average (16% of their size). That missed our marks, but beat predicting no change between like cases. The others' mean misses were: HISS 0.36 eV (17%), r²SCAN 0.39 eV (18%). At the Si and Ge of a channel, its barriers counted from H₂ in the gas were on average 0.33 eV too low (21%), and its energies to free an H atom 0.48 eV too high (18%). Some of the measured barriers count from H₂ dissolved in the oxide, which could move that first error by 0.1 eV (6%) either way. Those are all in Si, SiGe, SiC or SiO₂, and no other material's, passivant's or step's energy was checked. r²SCAN's anharmonic X–H stretches were on average 2.6% from 12 measured ones, some of them on free surfaces. That failed our check, as it did no better between like cases than predicting no change. Against 10 measured levels of dangling bonds at Si and SiC under SiO₂, HSE06 was 0.58 eV off on average (28% of the gap). That failed our check, as it did no better between like cases than predicting no change. On Si its +1/0 levels were on average 0.31 eV too low (28%), and its 0/−1 levels 0.13 eV too high (12%). On SiC those of a C adatom over a second-layer C, which may not be the measured centre, were 2.01 eV too high (62%). On the hollow site, which was tried afterwards, its +1/0 level was 0.43 eV too low (13%), and its 0/−1 level 0.92 eV too high (28%). Against 46 measured levels of main-group defects in bulk crystals, placed in the middle of such stacks' channels, HSE06 gave a value for 43, and was 0.13 eV off on average (7% of the gap). That missed our marks, but beat predicting no change between like cases. Against 24 measured levels of transition metals placed likewise, HSE06 was 0.18 eV off on average (13% of the gap). That passed our check. Against 9 measured levels in insulators, which are less surely assigned, HSE06 gave a value for 7, and was 0.54 eV off on average (8% of the insulator's calculated gap), mostly too low. That missed our marks, but beat predicting no change between like cases. Against 36 measured valence offsets at insulators, HSE06 was 0.73 eV off on average (36% of their size), mostly too low. That missed our marks, but beat predicting no change between like cases. HSE06's isotropic hyperfine couplings were a median of 22% from 9 measured ones. That missed our marks, but beat predicting no change between like cases. For Si₃N₄ on the polar faces of GaN, the HSE06 barrier for holes from amorphous Si₃N₄ into GaN, at its (0001) face, is 0.10 eV (23%) over the median of 4 laboratories' measurements, which span 1.6 eV. For Si₃N₄ on the polar faces of GaN, the HSE06 barrier for holes from GaN into amorphous Si₃N₄, at its (000-1) face, is 0.51 eV (11% of the latter layer's calculated gap) under the median of 2 laboratories' measurements. At the nitride's K centre (a dangling bond on Si with three N behind it), HSE06 had the neutral's spin on that Si, as measured, at 6 of 6 sites, and the measured negative U at 2 of 6 sites (with no value at 1). The mean of its two levels was 1.22 eV too low (27% of the gap). This is no independent check. "}, {"for": ["25%: a vacancy of N, with Al₀.₂₅Ga₀.₇₅N"], "about": "Plane-wave PAW DFT, with waves that fade out about a cutoff of 510 eV and end at 561, the one k-point (¼, ¼, ¼) and 0.01 eV of Gaussian smearing. The meta-GGA r²SCAN and the screened hybrid HSE06 each relaxed all the atoms, at a fixed lattice. The learned potential PET-MAD proposed the forms. Each defect is in its lowest held charge, and a group such as OH is whole unless a note says otherwise. A layer's band edges are calculated apart, in the same functional on a k-mesh, and lined up by the potential at its inner atoms. They are the bulk material's, and lack a thin layer's confinement, though a monolayer's are those of the lone sheet. A crystal's have r²SCAN's shift from spin–orbit coupling, which nothing else has, and a glass's lie in the tails of its bands. Against 10 measured activation energies of H₂'s reaction with dangling bonds and of the H's loss, with zero-point terms, HSE06 was 0.35 eV off on average (16% of their size). That missed our marks, but beat predicting no change between like cases. The others' mean misses were: HISS 0.36 eV (17%), r²SCAN 0.39 eV (18%). At the Si and Ge of a channel, its barriers counted from H₂ in the gas were on average 0.33 eV too low (21%), and its energies to free an H atom 0.48 eV too high (18%). Some of the measured barriers count from H₂ dissolved in the oxide, which could move that first error by 0.1 eV (6%) either way. Those are all in Si, SiGe, SiC or SiO₂, and no other material's, passivant's or step's energy was checked. r²SCAN's anharmonic X–H stretches were on average 2.6% from 12 measured ones, some of them on free surfaces. That failed our check, as it did no better between like cases than predicting no change. Against 10 measured levels of dangling bonds at Si and SiC under SiO₂, HSE06 was 0.58 eV off on average (28% of the gap). That failed our check, as it did no better between like cases than predicting no change. On Si its +1/0 levels were on average 0.31 eV too low (28%), and its 0/−1 levels 0.13 eV too high (12%). On SiC those of a C adatom over a second-layer C, which may not be the measured centre, were 2.01 eV too high (62%). On the hollow site, which was tried afterwards, its +1/0 level was 0.43 eV too low (13%), and its 0/−1 level 0.92 eV too high (28%). Against 46 measured levels of main-group defects in bulk crystals, placed in the middle of such stacks' channels, HSE06 gave a value for 43, and was 0.13 eV off on average (7% of the gap). That missed our marks, but beat predicting no change between like cases. Against 24 measured levels of transition metals placed likewise, HSE06 was 0.18 eV off on average (13% of the gap). That passed our check. Against 9 measured levels in insulators, which are less surely assigned, HSE06 gave a value for 7, and was 0.54 eV off on average (8% of the insulator's calculated gap), mostly too low. That missed our marks, but beat predicting no change between like cases. Against 36 measured valence offsets at insulators, HSE06 was 0.73 eV off on average (36% of their size), mostly too low. That missed our marks, but beat predicting no change between like cases. HSE06's isotropic hyperfine couplings were a median of 22% from 9 measured ones. That missed our marks, but beat predicting no change between like cases. For Si₃N₄ on the polar faces of Al₀.₂₅Ga₀.₇₅N, the HSE06 barrier for holes from Al₀.₂₅Ga₀.₇₅N into amorphous Si₃N₄, at its (0001) face, is 0.83 eV (19% of the latter layer's calculated gap) under one laboratory's measurement. For Si₃N₄ on the polar faces of Al₀.₂₅Ga₀.₇₅N, the HSE06 barrier for electrons from Al₀.₂₅Ga₀.₇₅N into amorphous Si₃N₄, at its (0001) face, is 0.70 eV (94%) over one laboratory's measurement. At the nitride's K centre (a dangling bond on Si with three N behind it), HSE06 had the neutral's spin on that Si, as measured, at 6 of 6 sites, and the measured negative U at 2 of 6 sites (with no value at 1). The mean of its two levels was 1.22 eV too low (27% of the gap). This is no independent check. "}], "members": [{"member": "0%: a vacancy of N, with GaN", "note": "With the passivant: In charge +1 the atoms ended in different forms in HSE06 and r²SCAN, so part of their difference is one of structure. With the passivant: In HSE06's charge +1, 0 and −1 one of the stack's own H atoms has left its bond (N155–H156), which makes another defect. Its energy and levels include that reaction. ", "HSE06": 3.06, "HISS": 3.57, "TASK": 2.78}, {"member": "25%: a vacancy of N, with Al₀.₂₅Ga₀.₇₅N", "HSE06": 3.13, "HISS": 3.63, "TASK": 2.91, "r²SCAN": 2.52}], "agreement": {"margin": 0.05, "HISS against HSE06": {"on_each_member's_sign": {"agree": 2, "disagree": 0}, "on_each_pair's_order": {"agree": 1, "disagree": 0}, "mean_difference": 0.505, "mean_absolute_difference_as_percent_of_the_mean_size": 16.3, "mean_absolute_difference_in_changes_between_members_as_percent_of_their_mean_size": 14.3}, "TASK against HSE06": {"on_each_member's_sign": {"agree": 2, "disagree": 0}, "on_each_pair's_order": {"agree": 1, "disagree": 0}, "mean_difference": -0.25, "mean_absolute_difference_as_percent_of_the_mean_size": 8.1, "mean_absolute_difference_in_changes_between_members_as_percent_of_their_mean_size": 85.7}}}, {"quantity": "the level 0/−1 with the passivant, in eV over the valence edge of the material that each member names", "methods_and_checks": [{"for": ["0%: a vacancy of N, with GaN"], "about": "Plane-wave PAW DFT, with waves that fade out about a cutoff of 510 eV and end at 561, the one k-point (¼, ¼, ¼) and 0.01 eV of Gaussian smearing. The meta-GGA r²SCAN and the screened hybrid HSE06 each relaxed all the atoms, at a fixed lattice. The learned potential PET-MAD proposed the forms. Each defect is in its lowest held charge, and a group such as OH is whole unless a note says otherwise. A layer's band edges are calculated apart, in the same functional on a k-mesh, and lined up by the potential at its inner atoms. They are the bulk material's, and lack a thin layer's confinement, though a monolayer's are those of the lone sheet. A crystal's have r²SCAN's shift from spin–orbit coupling, which nothing else has, and a glass's lie in the tails of its bands. Against 10 measured activation energies of H₂'s reaction with dangling bonds and of the H's loss, with zero-point terms, HSE06 was 0.35 eV off on average (16% of their size). That missed our marks, but beat predicting no change between like cases. The others' mean misses were: HISS 0.36 eV (17%), r²SCAN 0.39 eV (18%). At the Si and Ge of a channel, its barriers counted from H₂ in the gas were on average 0.33 eV too low (21%), and its energies to free an H atom 0.48 eV too high (18%). Some of the measured barriers count from H₂ dissolved in the oxide, which could move that first error by 0.1 eV (6%) either way. Those are all in Si, SiGe, SiC or SiO₂, and no other material's, passivant's or step's energy was checked. r²SCAN's anharmonic X–H stretches were on average 2.6% from 12 measured ones, some of them on free surfaces. That failed our check, as it did no better between like cases than predicting no change. Against 10 measured levels of dangling bonds at Si and SiC under SiO₂, HSE06 was 0.58 eV off on average (28% of the gap). That failed our check, as it did no better between like cases than predicting no change. On Si its +1/0 levels were on average 0.31 eV too low (28%), and its 0/−1 levels 0.13 eV too high (12%). On SiC those of a C adatom over a second-layer C, which may not be the measured centre, were 2.01 eV too high (62%). On the hollow site, which was tried afterwards, its +1/0 level was 0.43 eV too low (13%), and its 0/−1 level 0.92 eV too high (28%). Against 46 measured levels of main-group defects in bulk crystals, placed in the middle of such stacks' channels, HSE06 gave a value for 43, and was 0.13 eV off on average (7% of the gap). That missed our marks, but beat predicting no change between like cases. Against 24 measured levels of transition metals placed likewise, HSE06 was 0.18 eV off on average (13% of the gap). That passed our check. Against 9 measured levels in insulators, which are less surely assigned, HSE06 gave a value for 7, and was 0.54 eV off on average (8% of the insulator's calculated gap), mostly too low. That missed our marks, but beat predicting no change between like cases. Against 36 measured valence offsets at insulators, HSE06 was 0.73 eV off on average (36% of their size), mostly too low. That missed our marks, but beat predicting no change between like cases. HSE06's isotropic hyperfine couplings were a median of 22% from 9 measured ones. That missed our marks, but beat predicting no change between like cases. For Si₃N₄ on the polar faces of GaN, the HSE06 barrier for holes from amorphous Si₃N₄ into GaN, at its (0001) face, is 0.10 eV (23%) over the median of 4 laboratories' measurements, which span 1.6 eV. For Si₃N₄ on the polar faces of GaN, the HSE06 barrier for holes from GaN into amorphous Si₃N₄, at its (000-1) face, is 0.51 eV (11% of the latter layer's calculated gap) under the median of 2 laboratories' measurements. At the nitride's K centre (a dangling bond on Si with three N behind it), HSE06 had the neutral's spin on that Si, as measured, at 6 of 6 sites, and the measured negative U at 2 of 6 sites (with no value at 1). The mean of its two levels was 1.22 eV too low (27% of the gap). This is no independent check. "}, {"for": ["25%: a vacancy of N, with Al₀.₂₅Ga₀.₇₅N"], "about": "Plane-wave PAW DFT, with waves that fade out about a cutoff of 510 eV and end at 561, the one k-point (¼, ¼, ¼) and 0.01 eV of Gaussian smearing. The meta-GGA r²SCAN and the screened hybrid HSE06 each relaxed all the atoms, at a fixed lattice. The learned potential PET-MAD proposed the forms. Each defect is in its lowest held charge, and a group such as OH is whole unless a note says otherwise. A layer's band edges are calculated apart, in the same functional on a k-mesh, and lined up by the potential at its inner atoms. They are the bulk material's, and lack a thin layer's confinement, though a monolayer's are those of the lone sheet. A crystal's have r²SCAN's shift from spin–orbit coupling, which nothing else has, and a glass's lie in the tails of its bands. Against 10 measured activation energies of H₂'s reaction with dangling bonds and of the H's loss, with zero-point terms, HSE06 was 0.35 eV off on average (16% of their size). That missed our marks, but beat predicting no change between like cases. The others' mean misses were: HISS 0.36 eV (17%), r²SCAN 0.39 eV (18%). At the Si and Ge of a channel, its barriers counted from H₂ in the gas were on average 0.33 eV too low (21%), and its energies to free an H atom 0.48 eV too high (18%). Some of the measured barriers count from H₂ dissolved in the oxide, which could move that first error by 0.1 eV (6%) either way. Those are all in Si, SiGe, SiC or SiO₂, and no other material's, passivant's or step's energy was checked. r²SCAN's anharmonic X–H stretches were on average 2.6% from 12 measured ones, some of them on free surfaces. That failed our check, as it did no better between like cases than predicting no change. Against 10 measured levels of dangling bonds at Si and SiC under SiO₂, HSE06 was 0.58 eV off on average (28% of the gap). That failed our check, as it did no better between like cases than predicting no change. On Si its +1/0 levels were on average 0.31 eV too low (28%), and its 0/−1 levels 0.13 eV too high (12%). On SiC those of a C adatom over a second-layer C, which may not be the measured centre, were 2.01 eV too high (62%). On the hollow site, which was tried afterwards, its +1/0 level was 0.43 eV too low (13%), and its 0/−1 level 0.92 eV too high (28%). Against 46 measured levels of main-group defects in bulk crystals, placed in the middle of such stacks' channels, HSE06 gave a value for 43, and was 0.13 eV off on average (7% of the gap). That missed our marks, but beat predicting no change between like cases. Against 24 measured levels of transition metals placed likewise, HSE06 was 0.18 eV off on average (13% of the gap). That passed our check. Against 9 measured levels in insulators, which are less surely assigned, HSE06 gave a value for 7, and was 0.54 eV off on average (8% of the insulator's calculated gap), mostly too low. That missed our marks, but beat predicting no change between like cases. Against 36 measured valence offsets at insulators, HSE06 was 0.73 eV off on average (36% of their size), mostly too low. That missed our marks, but beat predicting no change between like cases. HSE06's isotropic hyperfine couplings were a median of 22% from 9 measured ones. That missed our marks, but beat predicting no change between like cases. For Si₃N₄ on the polar faces of Al₀.₂₅Ga₀.₇₅N, the HSE06 barrier for holes from Al₀.₂₅Ga₀.₇₅N into amorphous Si₃N₄, at its (0001) face, is 0.83 eV (19% of the latter layer's calculated gap) under one laboratory's measurement. For Si₃N₄ on the polar faces of Al₀.₂₅Ga₀.₇₅N, the HSE06 barrier for electrons from Al₀.₂₅Ga₀.₇₅N into amorphous Si₃N₄, at its (0001) face, is 0.70 eV (94%) over one laboratory's measurement. At the nitride's K centre (a dangling bond on Si with three N behind it), HSE06 had the neutral's spin on that Si, as measured, at 6 of 6 sites, and the measured negative U at 2 of 6 sites (with no value at 1). The mean of its two levels was 1.22 eV too low (27% of the gap). This is no independent check. "}], "members": [{"member": "0%: a vacancy of N, with GaN", "note": "In HSE06 these two charges are never the lowest together. With the passivant: In charge +1 the atoms ended in different forms in HSE06 and r²SCAN, so part of their difference is one of structure. With the passivant: In HSE06's charge +1, 0 and −1 one of the stack's own H atoms has left its bond (N155–H156), which makes another defect. Its energy and levels include that reaction. ", "HSE06": 2.77, "HISS": 3.28, "TASK": 2.42}, {"member": "25%: a vacancy of N, with Al₀.₂₅Ga₀.₇₅N", "note": "In HSE06 these two charges are never the lowest together.", "HSE06": 2.72, "HISS": 3.18, "TASK": 2.47, "r²SCAN": 2.12}], "agreement": {"margin": 0.05, "HISS against HSE06": {"on_each_member's_sign": {"agree": 2, "disagree": 0}, "on_each_pair's_order": {"agree": 0, "disagree": 0, "too_close_to_tell": 1}, "mean_difference": 0.485, "mean_absolute_difference_as_percent_of_the_mean_size": 17.7, "mean_absolute_difference_in_changes_between_members_as_percent_of_their_mean_size": null}, "TASK against HSE06": {"on_each_member's_sign": {"agree": 2, "disagree": 0}, "on_each_pair's_order": {"agree": 0, "disagree": 0, "too_close_to_tell": 1}, "mean_difference": -0.3, "mean_absolute_difference_as_percent_of_the_mean_size": 10.9, "mean_absolute_difference_in_changes_between_members_as_percent_of_their_mean_size": null}}}]}